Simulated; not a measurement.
{"formula": "Ta4W3Mo", "space_group": "Pmmm", "property": "Bader charges", "method": {"name": "r²SCAN, with Bader's analysis of the density", "program": "our DFT code", "known_error": "In our tests on over 100 crystals, our DFT code's and VASP's mean charges of an element differed by 0.01 e in the median, and by about 0.3 e at most, in perchlorates, where our DFT code's match a calculation with all the electrons."}, "notes": ["Sites are numbered by element in the order of the structure's list, and are given only where an element's atoms differ by 0.05 e or more.", "A Bader charge is not an oxidation state: in a salt it's usually smaller, and in an alloy it also counts how the atoms share the space.", "Our own script averages the atoms' charges, and gives any maximum of the density on a bond between two like atoms of a non-metal or metalloid to those atoms.", "Electrons between the atoms, as in an electride, count as an atom's unless the density has a maximum there.", "The values leave out spin–orbit coupling."], "values": {"mean_charges_e": {"Ta": 0.67, "W": -0.73, "Mo": -0.48}, "charges_of_unlike_sites_e": {"Ta1": 0.7, "Ta2": 0.63, "Ta3": 0.67, "W1": -0.68, "W2": -0.75}, "mean_basin_volumes_Å3": {"Ta": 14.9, "W": 19.0, "Mo": 17.5}}, "structure": {"cell": {"a": 3.231, "b": 4.558, "c": 9.11}, "sites": [["Ta", "1a", 0, 0, 0], ["Ta", "1c", 0, 0, 0.5], ["Ta", "2r", 0, 0.5, 0.2511], ["W", "1f", 0.5, 0.5, 0], ["W", "2s", 0.5, 0, 0.2493], ["Mo", "1h", 0.5, 0.5, 0.5]], "relaxed_in": "r²SCAN", "starting_structure": "a calculated one from the Alexandria database"}, "ground_state": {"method": "r²SCAN", "program": "our DFT code", "energy_above_hull_meV_per_atom": 12, "magnetic_order": "none"}, "run_times": {"this_property": ["Our DFT code, r²SCAN single point with Bader charges (8 atoms, 640 k-points): 55 s on 4 vCPUs (AMD EPYC)."]}}